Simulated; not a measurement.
{"formula": "KAsO3", "space_group": "P2_12_12_1", "property": "electric field gradients and quadrupole couplings", "method": {"name": "r²SCAN", "program": "dft", "known_error": "In our tests on 74 crystals, 83 quadrupole couplings of various elements lay typically 10% from the measured ones, and within 25% four times in five, though small ones can be far off."}, "notes": ["The gradients are for atoms at rest. Vzz is the tensor's principal value of largest size. A coupling is the size of eQVzz/h, for the isotope's tabulated quadrupole moment Q (Stone, IAEA, INDC(NDS)-0833, 2021). A site's number counts its element's sites in the structure's order.", "The remaining notes are on the crystal's structure and ground state.", "A real form can lie above another if it is made at high pressure or temperature. DFT can also misrank two forms, as r²SCAN puts rutile above anatase, and hcp Co above bcc.", "The gap in r²SCAN is typically 20 to 30% too narrow, by our tests."], "structure": {"cell": {"a": 4.601, "b": 5.917, "c": 12.908}, "sites": [["K", "4a", 0.2109, 0.1836, 0.141], ["As", "4a", 0.1623, 0.809, 0.922], ["O", "4a", 0.2117, 0.2794, 0.5459], ["O", "4a", 0.2218, 0.0802, 0.9081], ["O", "4a", 0.2314, 0.6216, 0.832]], "relaxed_in": "r²SCAN", "starting_structure": "a calculated one from the Materials Project"}, "values": {"sites": {"K": {"Vzz_1e21_V_per_m2": -1.36, "asymmetry": 0.71, "isotope": "39K", "quadrupole_coupling_size_MHz": 1.98, "highest_NQR_line_MHz": 1.07}, "As": {"Vzz_1e21_V_per_m2": -20.0, "asymmetry": 0.57, "Vzz_axis": "at 28° to its shortest bond (to O)", "isotope": "75As", "quadrupole_coupling_size_MHz": 150, "highest_NQR_line_MHz": 79.1}, "O1": {"Vzz_1e21_V_per_m2": 13.3, "asymmetry": 0.77, "isotope": "17O", "quadrupole_coupling_size_MHz": 8.23, "highest_NQR_line_MHz": 2.26}, "O2": {"Vzz_1e21_V_per_m2": 14.3, "asymmetry": 0.09, "isotope": "17O", "quadrupole_coupling_size_MHz": 8.84, "highest_NQR_line_MHz": 2.65}, "O3": {"Vzz_1e21_V_per_m2": 14.6, "asymmetry": 0.12, "isotope": "17O", "quadrupole_coupling_size_MHz": 9.02, "highest_NQR_line_MHz": 2.7}}}, "ground_state": {"method": "r²SCAN", "program": "dft", "energy_above_hull_meV_per_atom": 10, "magnetic_order": "none"}, "notes_on_the_results": {"notes": ["By Löwdin's projections, As's p orbital along the axis of Vzz holds 0.67 electrons, and the two across it 0.68 each on average. These counts move charge from anions to cations, so they compare only between sites with like neighbours, and to about 0.03 electron. In our tests an imbalance of under 0.2 electron followed the gradient poorly.", "The remaining notes are on the crystal's structure and ground state.", "The crystal lies 10 meV per atom above another structure of this formula, a measured one (COD 4511758) in space group Pbcn."]}, "run_times": {"this_property": ["r²SCAN single point with electric field gradients (20 atoms, 120 k-points): 37 s on 4 vCPUs (AMD EPYC).", "r²SCAN single point (20 atoms, 120 k-points): 52 s on 4 vCPUs (AMD EPYC).", "Together these used 5.9 vCPU-minutes."]}}